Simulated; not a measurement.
{"material": "amorphous Ta₀.₈Y₀.₂O₂.₃ on monolayer WS₂", "family": "amorphous insulators on monolayer channels", "design": {"channel": "WS2", "host": "Ta", "guest": "Y", "share": 0.2, "nitrogen": 0}, "what": "one periodic stack of amorphous Ta₀.₈Y₀.₂O₂.₃ and monolayer WS₂, with two interfaces", "formula": "Ta27W12Y7H8O82S24", "method": "A stack is periodic, with one perfect trigonal prismatic sheet of 12 formula units between the two faces of a film of the insulator. The film was melted and quenched alone by the learned potential PET-MAD, with every mass set to 25 u, and four hydrogens on each face, which extra anions balance (two H₂O in an oxide). Restraints kept it within 21 Å, the anions apart, and each hydrogen on an anion near its face. That potential, with D3's dispersion, laid the sheet on the film and set the stack's height. Then r²SCAN+rVV10 relaxed its atoms for up to about eight steps at Γ, and r²SCAN at one other k-point lined up the sheet and the film's middle by the potentials at their atoms. The insulator's edges are medians over 6 cells of the glass alone, which PET-MAD quenched and r²SCAN relaxed. They are from PBE0 with 1/ε∞ of exact exchange, in one snapshot of PET-MAD's zero-point and 300 K vibrations. The sheet is cut from the 2H crystal, as r²SCAN+rVV10 relaxes that. Its edges are the free sheet's in HSE06, each moved as spin–orbit coupling moves r²SCAN's. The code is our DFT code, but for the crystal, the spin–orbit shifts and the glass's ε∞, which are VASP's.", "check_against_measurements": {"summary": "This method failed its check, against 20 barriers for holes by photoemission on MoS₂ and WS₂ of one or more layers. A change of insulator was 1.31 eV off (root mean square), where 0.5 was allowed and predicting no change gives 1.28. The values were 1.0 eV off, and the worst, one each of TiO₂ and ZnO, 2.5 eV. Three changes of channel on silica were 0.95 eV off, against 0.57. Six conduction edges by internal photoemission were from 0.4 eV too low to 1.4 eV too high. These figures are from before hydrogen was tethered to the anions in the melt. The channel's gap, which the barrier for electrons subtracts, is unchecked, as are the density, the permittivity and the bonds.", "properties": {}}, "caveats": ["The barriers rest on the dipoles of the film's faces, which the potential and the assumed amount of hydrogen set, and the standard errors leave that out. The potential feels no long-range field, and nothing keeps a film unpolarised. So a stack's barriers are for the film's middle, between faces whose own can differ by 2 eV. An insulator that is grown on a sheet may meet it quite differently, and its screening of the sheet's gap isn't included.", "A stack has a gap if r²SCAN gives it over 0.3 eV at its one k-point. The others are averaged in, and the mean is unsound if they are the majority.", "By our own rule, a cell is partly crystallised if its cations' strongest Bragg peak is over half a perfect crystal's. Glassy ones have 0.15 to 0.4 of it, and some lie between.", "The hybrid's gaps of these glasses can miss those of real films by about 2 eV either way. Silica's is 9.9 eV against a measured 8.9 (Afanas'ev and Stesmans, 2000).", "The quick quench leaves defects in some films, such as molecules of water, or silicon with under four anions."], "this_stack": {"electron_barrier_ev": 0.883, "hole_barrier_ev": 2.595, "r2scan_gap_at_one_k_point_ev": 2.436}, "mean_of_all_stacks": {"electron_barrier_ev": 1.006, "hole_barrier_ev": 2.474, "percent_with_a_gap": 100.0}, "partly_crystallised": false, "strongest_bragg_peak_of_the_cations": 0.196, "closest_pair_across_without_hydrogen": {"atoms": "S–O", "angstrom": 3.04}, "hydrogens_on_no_anion": 0, "oxygens_with_two_or_more_hydrogens": 1, "quench_ps": 14.7, "structure_from_learned_potential": {"lattice_angstrom": [[10.97, 0.0, 0.0], [-5.485, 9.5, 0.0], [0.0, 0.0, 24.791]], "sites_fractional": [["W", 0.1709, 0.6733, 0.0644], ["S", 0.8365, 0.3396, 0.002], ["S", 0.8383, 0.3402, 0.128], ["W", 0.3381, 0.0062, 0.0653], ["S", 0.0034, 0.6729, 0.0018], ["S", 0.0053, 0.6739, 0.128], ["W", 0.1711, 0.1741, 0.0642], ["S", 0.8372, 0.8399, 0.0024], ["S", 0.8379, 0.8401, 0.1278], ["W", 0.3372, 0.5067, 0.0636], ["S", 0.0037, 0.1724, 0.0014], ["S", 0.0048, 0.1738, 0.1274], ["W", 0.5037, 0.8393, 0.0646], ["S", 0.1702, 0.5067, 0.0007], ["S", 0.1714, 0.5068, 0.1272], ["W", 0.5039, 0.3401, 0.0652], ["S", 0.1717, 0.0058, 0.0024], ["S", 0.1707, 0.0082, 0.1271], ["W", 0.671, 0.6732, 0.0651], ["S", 0.3384, 0.3392, 0.001], ["S", 0.3367, 0.3415, 0.1268], ["W", 0.8378, 0.0065, 0.0649], ["S", 0.5059, 0.674, 0.0014], ["S", 0.5033, 0.6724, 0.1274], ["W", 0.6711, 0.1735, 0.0654], ["S", 0.3378, 0.8409, 0.0015], ["S", 0.3375, 0.8392, 0.1276], ["W", 0.8379, 0.5068, 0.0652], ["S", 0.5049, 0.1739, 0.003], ["S", 0.5041, 0.1735, 0.1282], ["W", 0.0039, 0.8392, 0.0649], ["S", 0.6708, 0.5064, 0.0021], ["S", 0.6704, 0.5068, 0.1281], ["W", 0.0044, 0.3401, 0.0643], ["S", 0.6711, 0.0071, 0.0022], ["S", 0.6707, 0.0059, 0.1279], ["Ta", 0.0731, 0.8171, 0.375], ["O", 0.2809, 0.0097, 0.5279], ["O", 0.7123, 0.7997, 0.6676], ["Y", 0.5298, 0.2181, 0.4972], ["O", 0.2367, 0.2879, 0.3774], ["Y", 0.3868, 0.9833, 0.6031], ["Ta", 0.7313, 0.9669, 0.6384], ["O", 0.3959, 0.7978, 0.5653], ["O", 0.1706, 0.6162, 0.5224], ["O", 0.7394, 0.4398, 0.3896], ["O", 0.9486, 0.5385, 0.8103], ["Ta", 0.2979, 0.49, 0.3655], ["O", 0.4033, 0.6858, 0.7656], ["Ta", 0.2814, 0.4977, 0.8008], ["O", 0.7152, 0.6675, 0.3329], ["O", 0.7066, 0.006, 0.4634], ["O", 0.172, 0.7155, 0.7432], ["O", 0.0985, 0.987, 0.4271], ["O", 0.7974, 0.3497, 0.3051], ["O", 0.0843, 0.4127, 0.3426], ["O", 0.4822, 0.5581, 0.3847], ["O", 0.6176, 0.2765, 0.8073], ["Ta", 0.2141, 0.086, 0.7217], ["O", 0.0822, 0.1367, 0.7163], ["O", 0.5326, 0.4216, 0.4577], ["O", 0.6322, 0.3066, 0.7096], ["Y", 0.9986, 0.2654, 0.6837], ["Ta", 0.5473, 0.8721, 0.5114], ["O", 0.8146, 0.6979, 0.4377], ["O", 0.5302, 0.9123, 0.6593], ["O", 0.8989, 0.7295, 0.7071], ["O", 0.5256, 0.6797, 0.4969], ["O", 0.8843, 0.0565, 0.3422], ["Ta", 0.1, 0.9016, 0.5037], ["O", 0.8451, 0.8342, 0.8802], ["O", 0.2707, 0.9512, 0.2346], ["O", 0.8074, 0.2487, 0.3935], ["O", 0.4925, 0.299, 0.3347], ["O", 0.9235, 0.0828, 0.6167], ["Ta", 0.7007, 0.3101, 0.6393], ["O", 0.2284, 0.0032, 0.6597], ["O", 0.0158, 0.7431, 0.5469], ["Ta", 0.3303, 0.2736, 0.2982], ["O", 0.8979, 0.4283, 0.7033], ["O", 0.454, 0.111, 0.8877], ["O", 0.4316, 0.9622, 0.7434], ["O", 0.2103, 0.3632, 0.8621], ["O", 0.0625, 0.5073, 0.6128], ["O", 0.1008, 0.9427, 0.7779], ["Ta", 0.3748, 0.7881, 0.71], ["O", 0.8005, 0.0571, 0.7138], ["O", 0.0252, 0.0107, 0.5323], ["O", 0.6053, 0.8482, 0.3481], ["O", 0.7678, 0.1866, 0.6336], ["O", 0.2457, 0.9059, 0.3443], ["Ta", 0.8399, 0.1947, 0.4624], ["O", 0.2459, 0.7708, 0.6472], ["Ta", 0.4708, 0.0604, 0.816], ["Y", 0.4003, 0.4407, 0.6369], ["O", 0.3326, 0.4447, 0.2911], ["Ta", 0.0284, 0.9463, 0.847], ["O", 0.751, 0.8699, 0.2452], ["Ta", 0.4263, 0.4792, 0.5044], ["O", 0.053, 0.7882, 0.8663], ["O", 0.1543, 0.1138, 0.3068], ["O", 0.6211, 0.0157, 0.8235], ["O", 0.0087, 0.4989, 0.437], ["O", 0.2674, 0.496, 0.4485], ["O", 0.6796, 0.9011, 0.5676], ["Y", 0.0132, 0.645, 0.6676], ["O", 0.3251, 0.5177, 0.5647], ["O", 0.3679, 0.2804, 0.7006], ["O", 0.7083, 0.525, 0.7738], ["O", 0.4244, 0.4442, 0.7971], ["O", 0.1668, 0.2953, 0.6216], ["O", 0.367, 0.2239, 0.2307], ["O", 0.3116, 0.8814, 0.8342], ["O", 0.9954, 0.1775, 0.4343], ["O", 0.5555, 0.0755, 0.3115], ["O", 0.8118, 0.4853, 0.6066], ["O", 0.1618, 0.4131, 0.7463], ["Ta", 0.8075, 0.3881, 0.7731], ["Ta", 0.1395, 0.711, 0.8198], ["O", 0.2479, 0.2835, 0.5162], ["O", 0.1679, 0.097, 0.8863], ["Ta", 0.6704, 0.5634, 0.4004], ["O", 0.2829, 0.6616, 0.3705], ["O", 0.3938, 0.8148, 0.4554], ["O", 0.5116, 0.445, 0.5621], ["Ta", 0.0792, 0.1974, 0.5571], ["O", 0.9604, 0.8863, 0.3443], ["O", 0.9412, 0.0604, 0.8256], ["O", 0.7253, 0.8294, 0.7764], ["Ta", 0.5129, 0.361, 0.758], ["Ta", 0.7626, 0.8582, 0.3204], ["O", 0.9986, 0.6373, 0.3444], ["O", 0.5375, 0.0371, 0.5299], ["O", 0.9703, 0.2713, 0.5276], ["Ta", 0.211, 0.6357, 0.4489], ["Y", 0.4466, 0.9056, 0.3709], ["O", 0.2074, 0.5967, 0.8456], ["Ta", 0.2581, 0.6238, 0.5976], ["Ta", 0.9366, 0.4408, 0.3583], ["Ta", 0.7258, 0.6934, 0.7283], ["O", 0.353, 0.6141, 0.6622], ["Ta", 0.0545, 0.1006, 0.3771], ["Ta", 0.6252, 0.236, 0.3506], ["O", 0.3712, 0.1564, 0.7804], ["O", 0.1278, 0.7785, 0.4453], ["O", 0.761, 0.3026, 0.4977], ["Ta", 0.781, 0.0293, 0.7884], ["Y", 0.9386, 0.5052, 0.5328], ["O", 0.5353, 0.2191, 0.5998], ["O", 0.5638, 0.5265, 0.7003], ["O", 0.5293, 0.1307, 0.4149], ["O", 0.8474, 0.2433, 0.7858], ["H", 0.2634, 0.9364, 0.2736], ["H", 0.3363, 0.1222, 0.2251], ["H", 0.7168, 0.9202, 0.224], ["H", 0.1755, 0.9019, 0.2213], ["H", 0.3711, 0.0544, 0.9089], ["H", 0.825, 0.7446, 0.8946], ["H", 0.1917, 0.1956, 0.8797], ["H", 0.1532, 0.3764, 0.8884]]}, "structure_after_r2scan": {"lattice_angstrom": [[10.97, 0.0, 0.0], [-5.485, 9.5, 0.0], [0.0, 0.0, 24.791]], "sites_fractional": [["W", 0.2727, 0.7178, 0.0596], ["S", 0.9388, 0.3841, 0.9965], ["S", 0.9386, 0.3846, 0.1234], ["W", 0.4401, 0.0512, 0.0596], ["S", 0.1057, 0.7175, 0.9964], ["S", 0.1057, 0.7168, 0.1231], ["W", 0.2724, 0.2184, 0.0599], ["S", 0.9398, 0.8851, 0.9973], ["S", 0.9386, 0.8839, 0.1236], ["W", 0.4389, 0.5509, 0.0594], ["S", 0.1048, 0.2183, 0.9972], ["S", 0.1061, 0.2182, 0.1236], ["W", 0.6053, 0.884, 0.0595], ["S", 0.2716, 0.5506, 0.9963], ["S", 0.273, 0.5516, 0.1231], ["W", 0.6055, 0.3843, 0.0597], ["S", 0.2718, 0.0504, 0.9974], ["S", 0.2727, 0.051, 0.1222], ["W", 0.7722, 0.7178, 0.0599], ["S", 0.4388, 0.3839, 0.9961], ["S", 0.4394, 0.3852, 0.1229], ["W", 0.9392, 0.0511, 0.0604], ["S", 0.6058, 0.7177, 0.9962], ["S", 0.6048, 0.7172, 0.1228], ["W", 0.7722, 0.2179, 0.0601], ["S", 0.439, 0.8844, 0.996], ["S", 0.4389, 0.8842, 0.123], ["W", 0.9387, 0.5508, 0.0598], ["S", 0.6067, 0.2181, 0.9964], ["S", 0.6056, 0.218, 0.1233], ["W", 0.1052, 0.8834, 0.0601], ["S", 0.7724, 0.5514, 0.9963], ["S", 0.772, 0.551, 0.123], ["W", 0.1055, 0.3848, 0.0602], ["S", 0.773, 0.0513, 0.9967], ["S", 0.7714, 0.0504, 0.1233], ["Ta", 0.0295, 0.7872, 0.3837], ["O", 0.2595, 0.0006, 0.5278], ["O", 0.677, 0.7894, 0.6693], ["Y", 0.5019, 0.1975, 0.4955], ["O", 0.2105, 0.2691, 0.3799], ["Y", 0.3623, 0.9742, 0.6046], ["Ta", 0.6956, 0.9559, 0.6403], ["O", 0.3645, 0.7867, 0.5648], ["O", 0.1441, 0.5977, 0.5233], ["O", 0.7019, 0.4144, 0.3901], ["O", 0.9237, 0.5324, 0.8079], ["Ta", 0.2744, 0.4713, 0.368], ["O", 0.3749, 0.6776, 0.7673], ["Ta", 0.2517, 0.4885, 0.8023], ["O", 0.688, 0.6507, 0.338], ["O", 0.6817, 0.9893, 0.465], ["O", 0.1498, 0.7161, 0.7447], ["O", 0.0656, 0.9654, 0.4336], ["O", 0.7707, 0.329, 0.3062], ["O", 0.0587, 0.3924, 0.3439], ["O", 0.4573, 0.5362, 0.3892], ["O", 0.5909, 0.2689, 0.8038], ["Ta", 0.1814, 0.0765, 0.7231], ["O", 0.049, 0.1264, 0.7163], ["O", 0.5135, 0.4109, 0.4643], ["O", 0.5967, 0.3056, 0.7064], ["Y", 0.9631, 0.2576, 0.6857], ["Ta", 0.5207, 0.8582, 0.5126], ["O", 0.8063, 0.6788, 0.438], ["O", 0.4993, 0.9068, 0.6584], ["O", 0.8657, 0.7204, 0.7059], ["O", 0.4961, 0.6667, 0.4981], ["O", 0.8595, 0.0406, 0.3456], ["Ta", 0.0754, 0.8872, 0.5102], ["O", 0.8093, 0.8217, 0.8801], ["O", 0.2264, 0.9242, 0.2395], ["O", 0.7784, 0.2271, 0.3939], ["O", 0.46, 0.2722, 0.3328], ["O", 0.8897, 0.0771, 0.6163], ["Ta", 0.6714, 0.3073, 0.6378], ["O", 0.197, 0.9919, 0.6618], ["O", 0.0058, 0.738, 0.5602], ["Ta", 0.2978, 0.2523, 0.2987], ["O", 0.8621, 0.4342, 0.6987], ["O", 0.4281, 0.1111, 0.8869], ["O", 0.4105, 0.9565, 0.7445], ["O", 0.1728, 0.3476, 0.8612], ["O", 0.0321, 0.4959, 0.6133], ["O", 0.0676, 0.9352, 0.7799], ["Ta", 0.3401, 0.7769, 0.7127], ["O", 0.7701, 0.0436, 0.7138], ["O", 0.0052, 0.9999, 0.5385], ["O", 0.579, 0.8329, 0.3511], ["O", 0.7365, 0.1817, 0.6359], ["O", 0.2041, 0.8786, 0.3536], ["Ta", 0.8151, 0.178, 0.4628], ["O", 0.2155, 0.7618, 0.6474], ["Ta", 0.4457, 0.0545, 0.8167], ["Y", 0.3686, 0.4342, 0.6409], ["O", 0.3076, 0.4281, 0.2942], ["Ta", 0.995, 0.9353, 0.8492], ["O", 0.7336, 0.8511, 0.2482], ["Ta", 0.4017, 0.4664, 0.5101], ["O", 0.0199, 0.7772, 0.8669], ["O", 0.1256, 0.0902, 0.3109], ["O", 0.5994, 0.015, 0.8258], ["O", 0.9805, 0.4741, 0.438], ["O", 0.2398, 0.4791, 0.4508], ["O", 0.6474, 0.883, 0.5694], ["Y", 0.9761, 0.6526, 0.6534], ["O", 0.299, 0.5098, 0.5677], ["O", 0.3334, 0.2713, 0.7027], ["O", 0.6808, 0.5181, 0.7748], ["O", 0.3956, 0.4351, 0.8004], ["O", 0.1341, 0.2894, 0.6245], ["O", 0.3235, 0.2006, 0.23], ["O", 0.2849, 0.8761, 0.8346], ["O", 0.9722, 0.1611, 0.438], ["O", 0.5234, 0.0524, 0.3103], ["O", 0.7814, 0.4771, 0.6006], ["O", 0.1354, 0.4071, 0.7465], ["Ta", 0.7811, 0.3893, 0.7691], ["Ta", 0.1128, 0.7056, 0.8212], ["O", 0.2258, 0.2736, 0.5223], ["O", 0.1376, 0.0848, 0.8885], ["Ta", 0.6473, 0.5456, 0.4046], ["O", 0.2573, 0.6416, 0.372], ["O", 0.3639, 0.7998, 0.456], ["O", 0.4924, 0.4491, 0.5691], ["Ta", 0.0497, 0.1871, 0.561], ["O", 0.9286, 0.8674, 0.3506], ["O", 0.9135, 0.0569, 0.8278], ["O", 0.7004, 0.8264, 0.7773], ["Ta", 0.4812, 0.3512, 0.7595], ["Ta", 0.7364, 0.8424, 0.3236], ["O", 0.9664, 0.6135, 0.3487], ["O", 0.5133, 0.0246, 0.5317], ["O", 0.9471, 0.2653, 0.5282], ["Ta", 0.1855, 0.6189, 0.45], ["Y", 0.4133, 0.8856, 0.3705], ["O", 0.1791, 0.5897, 0.8467], ["Ta", 0.2286, 0.6157, 0.5992], ["Ta", 0.9108, 0.4185, 0.3598], ["Ta", 0.6957, 0.6861, 0.7304], ["O", 0.3252, 0.6101, 0.6642], ["Ta", 0.0287, 0.0801, 0.3807], ["Ta", 0.5959, 0.214, 0.3488], ["O", 0.3409, 0.1466, 0.7812], ["O", 0.0889, 0.7511, 0.4537], ["O", 0.7331, 0.2831, 0.4973], ["Ta", 0.756, 0.0263, 0.7893], ["Y", 0.9134, 0.4784, 0.5321], ["O", 0.5068, 0.2111, 0.5979], ["O", 0.5301, 0.5202, 0.7041], ["O", 0.5023, 0.1095, 0.4139], ["O", 0.8215, 0.2405, 0.7781], ["H", 0.2102, 0.9101, 0.2783], ["H", 0.2895, 0.098, 0.2254], ["H", 0.694, 0.8941, 0.2256], ["H", 0.1347, 0.8684, 0.2235], ["H", 0.3419, 0.0726, 0.9075], ["H", 0.7832, 0.7275, 0.8912], ["H", 0.1623, 0.1839, 0.8814], ["H", 0.1022, 0.3496, 0.8838]]}, "definitions": "The barrier for holes is the channel's valence edge less the insulator's, and that for electrons is the insulator's conduction edge less the channel's. By our own rule, the glass's valence edge passes over one filled level for every 20 anions, which in oxides usually puts it 0.2 to 0.7 eV under the highest, and with nitrogen can put it further. Its conduction edge passes over up to as many empty levels that are spread over fewer than ten atoms.", "run_times": ["r²SCAN and HSE06 on the channel in our DFT code, 2 runs (3 to 12 atoms): 22 to 28 s each on 16 vCPUs (AMD EPYC, Intel Xeon).", "melt, quench and vibrations of the glass with PET-MAD, 6 runs (99 atoms): 1,159 to 2,492 s each on 4 vCPUs (AMD EPYC, Intel Xeon).", "r²SCAN relaxation of the glass in our DFT code, 6 runs (99 atoms): 208 to 518 s each on 16 vCPUs (AMD EPYC, Intel Xeon).", "levels of the glass in our DFT code, once with HSE06 and twice with dielectric-dependent PBE0, 6 runs (99 atoms): 199 to 825 s each on 16 vCPUs (AMD EPYC, Intel Xeon).", "melt and quench of the film with PET-MAD, 16 runs (124 atoms): 1,203 to 2,579 s each on 4 vCPUs (AMD EPYC, Intel Xeon).", "relaxation of the sheet on the film with PET-MAD and D3, 16 runs (160 atoms): 367 to 577 s each on 4 vCPUs (AMD EPYC, Intel Xeon).", "r²SCAN+rVV10 relaxation of the stack in our DFT code, 16 runs (160 atoms): 64 to 126 s each on 16 vCPUs (AMD EPYC, Intel Xeon)."]}